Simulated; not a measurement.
{"formula": "La2ZnAl", "space_group": "P4/mmm", "property": "surface energy and work function", "of": {"face": "(0 0 1)", "terminations": ["Zn, with La at 1.91 Å beneath it as cut", "La, with Al at 1.96 Å beneath it as cut"]}, "method": {"name": "r²SCAN on a slab", "program": "dft", "known_error": "In our r²SCAN tests, work functions were 0.2 eV too low on average and up to 0.7 (37 faces of 16 crystals), and five elements' mean surface energies within 21% of measurement; compounds' are untested."}, "notes": ["The surface stress is rough: in our test on one face of a metal, it went from 0.8 to 1.9 N/m with the mesh and the thickness.", "The cut breaks 28.6 La–Zn (3.26 Å) and 7.1 La–La (3.82 Å) bonds per nm², for the two new faces together.", "The slab's two sides differ, so its energy and stress are their means, and any pair of numbers is in the order of the terminations.", "The slab is bare and stoichiometric. A learned potential (PET-OMat) chose its cut and starting positions, from which r²SCAN relaxed it, with its middle held. A reconstruction may have been missed, and no other thickness was tried."], "values": {"mean_surface_energy_J_per_m2": 1.08, "work_function_eV": [4.06, 3.1], "mean_tensile_surface_stress_averaged_over_directions_N_per_m": 0.8, "outer_atoms_move_out_from_slab_middle_A": [{"Zn": -0.11}, {"La": -0.1}]}, "structure": {"cell": {"a": 3.742, "c": 7.75}, "sites": [["La", "2g", 0, 0, 0.2466], ["Zn", "1c", 0.5, 0.5, 0], ["Al", "1d", 0.5, 0.5, 0.5]], "relaxed_in": "r²SCAN", "starting_structure": "a calculated one from the Materials Project", "slab": {"atoms": 8, "thickness_A": 15.5, "surface_cell": {"a": 3.74, "b": 3.74, "gamma": 90.0}}}, "ground_state": {"method": "r²SCAN", "program": "dft", "energy_above_hull_meV_per_atom": 43, "magnetic_order": "none"}, "notes_on_the_results": {"notes": ["Another cut of this face gives 1.09 J/m²."]}, "run_times": {"this_property": ["The learned potential PET-OMat, first guess at the structure, which DFT may not use (4 atoms): 11 s on 4 vCPUs (AMD EPYC).", "The learned potential PET-OMat, screening and relaxations of candidate slabs, 3 runs (at most 112 atoms): from 30 s (1 face) to 2.5 min (14 faces) on 16 vCPUs, summing to 3.6 min.", "r²SCAN relaxation in a fixed cell, 4 runs (cell with vacuum): from 16 s (16 atoms, 50 k-points, 4 steps) to 72 s (32 atoms, 30 k-points, 5 steps) on 16 vCPUs, summing to 2.7 min.", "r²SCAN relaxation in a fixed cell (8 atoms, 100 k-points, cell with vacuum, 3 steps): 57 s on 4 vCPUs (Intel Xeon).", "r²SCAN single point, 5 runs: from 12 s (8 atoms, 1,080 k-points) to 97 s (16 atoms, 105 k-points, cell with vacuum) on 16 vCPUs, summing to 4.0 min.", "r²SCAN single point, 5 runs: from 24 s (4 atoms, 2,025 k-points) to 77 s (8 atoms, 1,080 k-points) on 4 vCPUs (Intel Xeon), summing to 4.5 min.", "Together these used 3.1 vCPU-hours.", "These runs were for 5 cuts of its faces together."]}}